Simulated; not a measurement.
{"formula": "AgInSe2", "space_group": "I-42d", "property": "point defect", "of": {"defect": "Mg on In's site"}, "method": {"name": "r²SCAN+rVV10 supercell at one k-point, searched from several starting structures in PBEsol, corrected for its size, and set against HSE06's band edges", "program": "VASP 6.6.1, with our DFT code for the band edges and the permittivity, and pydefect 0.10.1 for the correction", "known_error": "Twenty-four acceptors' levels were 0.26 eV from measured ones on average, and mostly too deep; formation energies were 0.5 eV off for Schottky and Frenkel pairs, nearly all in halides, and a like calculation of neutral oxygen vacancies was 0.8 eV off."}, "notes": ["Charges from +1 to −1 were calculated, in a supercell of 48 atoms whose images lie 11.3 Å apart. There, at one mean-value k-point, away from Γ, VASP relaxed eight defect structures with PBEsol, and then, with r²SCAN+rVV10, the best at each charge that the defect held. A relaxation stops, often at its first step in the second functional, once it is predicted to gain under 4 meV more in the first or 8 meV in the second, and that gain is counted. One that runs out of steps may have up to 50 meV left. The size correction (after Kumagai and Oba) uses a static permittivity of 10.5 to 11.1 by axis, from our DFT code's perturbation theory with r²SCAN. That functional gives this crystal a direct gap of only 0.41 eV, so the permittivity is a rough one, from a coarse k-mesh that avoids the points of high symmetry.", "Only the nearest neighbours are listed, so longer bonds may be left out.", "The remaining notes are on the crystal's structure and ground state.", "r²SCAN+rVV10 puts Cu's and Ag's filled d levels too high, so such a compound's gap is typically 0.6 to 1.1 eV too narrow, and can close."], "values": {"host_band_gap_eV": 0.93, "stable_charges": [0, -1], "transition_levels": [{"charges": "0/-1", "above_valence_band_eV": 0.05, "below_conduction_band_eV": 0.88, "kind": "shallow acceptor"}], "formation_energy_with_fermi_level_at_valence_band_top_eV": {"+1": 1.59, "0": 0.92, "-1": 0.97}, "formation_energy_with_fermi_level_in_mid_gap_eV": 0.5, "growth_for_these_energies": {"favours_the_defect": "most", "chemical_potentials_from_elements_at_0_K_eV": {"Mg": -2.88, "In": -1.71}, "in_equilibrium_with": ["solid Ag₂Se from the Materials Project", "solid MgSe from the Materials Project", "solid MgSe₂ from the Materials Project"]}}, "structure": {"cell": {"a": 6.117, "c": 11.803}, "sites": [["Ag", "4a", 0, 0, 0], ["In", "4b", 0, 0, 0.5], ["Se", "8d", 0.2555, 0.25, 0.125]], "relaxed_in": "r²SCAN+rVV10", "starting_structure": "a measured one from the Crystallography Open Database"}, "ground_state": {"method": "r²SCAN+rVV10", "program": "our DFT code", "energy_above_hull_meV_per_atom": 0, "magnetic_order": "none"}, "notes_on_the_results": {"notes": ["Aligned by the mean electrostatic potential, HSE06's valence-band top lies 0.35 eV below r²SCAN+rVV10's, and its conduction-band bottom 0.24 eV above r²SCAN+rVV10's, whose gap is 0.35 eV with the supercell's settings. Unless it is said below, a deep level stays put while those edges move, so its depth changes by that edge's shift.", "The level (0/−1) is shallow: no deeper state of its hole was found by a search that began in PBEsol, and a hydrogen-like model with a calculated band mass of 0.39 free-electron masses binds it by roughly 0.047 eV. No positive state was found to be stable in the gap (though the crossing (+1/−1) lies only 0.31 eV inside the valence band).", "At a charge of −1, it has 4 Se at 2.54 Å, where In had 4 Se at 2.60 Å.", "At a charge of +1 it or the atoms near it can rearrange, but the best such structure that was found misses being stable by 0.66 eV where it comes nearest: it has 4 Se at 2.46 to 2.64 Å, where In had 4 Se at 2.60 Å, and lies 0.6 Å off the site, and 2 Se atoms have moved 0.9 Å off their sites."]}, "run_times": {"this_property": ["Our DFT code, r²SCAN single point, 2 runs (8 atoms): 8 s (75 k-points) and 14 s (200 k-points) on 4 vCPUs.", "Our DFT code, r²SCAN single point with band energies, 3 runs (8 atoms, 5×5×5 k-mesh): from 10 s (bands at 3 k-points) to 20 s (bands at 70 k-points) on 4 vCPUs (AMD EPYC), summing to 40 s.", "Our DFT code, HSE06 single point, 2 runs (8 atoms, 75 k-points): 35 to 37 s each on 16 vCPUs (AMD EPYC).", "Our DFT code, r²SCAN DFPT permittivity and Born charges with their ground state (8 atoms, 75 k-points): 2.3 min on 16 vCPUs (AMD EPYC).", "Our DFT code, r²SCAN DFPT Γ-point phonons with their ground state (8 atoms, 75 k-points): 11 min on 16 vCPUs (AMD EPYC).", "pydefect, finite-size charge corrections, 7 runs: 2 to 3 s each on 4 vCPUs (AMD EPYC), summing to 17 s.", "Its runs, timed or not, include those on the perfect crystal, and any on an element, but not those behind its hull of competing phases."]}}